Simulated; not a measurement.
{"material": "amorphous SiO₂/largely crystalline HfO₂ with an oxide layer of 75% Ta and 25% Y", "family": "dipole layers between amorphous silica and largely crystalline hafnia", "design": {"dopant": "Ta", "codopant": "Y", "share": 25}, "added_cations_1e14_per_cm2": {"Ta": 5.44, "Y": 1.81}, "method": "Learned potentials made this structure. NEP89 quenched the two films, and PET-MAD relaxed them, and then, with every mass set to 25 u, melted the middle of the stack at 5000 K, held it at 3200 K for 4.5 ps, cooled it to 1400 K in 9 ps and then to 100 K, and relaxed it. r²SCAN at 500 eV (PAW, Γ point, dipole correction) then relaxed it for up to 12 steps, towards 0.12 eV/Å. Atoms tagged 0 stayed where the potentials put them, and those tagged 2 moved as one body. The undoped stacks' and crystalline oxides' values were calculated beforehand in the DFT code, with the same PAW files. A threshold shift is the vacuum step of a blank, which is the same stack with a layer of HfO₂, less this stack's.", "check_against_measurements": "This method missed its check: for six elements, differences between mean shifts were 0.32 V off, where 0.25 was allowed and predicting no change gives 0.44. That supports a large change's direction, and not its size. The other quantities are unchecked. Measured with Y alone, in other stacks: −0.14 V for 0.1 nm of its oxide, and −0.22 V for 0.7 nm (Zheng et al., IEEE Transactions on Electron Devices, 2022).", "limits": "There is no silicon channel, gate metal or fixed charge, and the layer was put at the interface by hand. The potentials have no explicit long-range electrostatics. PET-MAD's energies favour large dipoles more than r²SCAN's do, so it probably exaggerates differences between layers. The slab's free faces can set its gap. The melt's height is fixed by an assumed volume for each oxide, which the added thickness mostly repeats.", "note": "This is one small glass. Its step scatters from glass to glass by 0.6 to 1.2 V, depending on the layer, so only the mean of many is a prediction. A state's shares are as the DFT code divides it among the atoms, and another division would give other shares.", "zero_of_the_shifts": "The blank only adds HfO₂ to HfO₂, which should shift nothing, yet its vacuum step lies 0.26 ± 0.05 V from that of the stack with no layer, for an unknown cause. So the zero of these shifts is unsure by about that much, and those from the blank were mostly more negative than the measured ones. This layer's mean shift is negative from the blank and positive from the stack with no layer, so the calculation doesn't show which way it moves a threshold.", "threshold_shift_of_all_cells_V": {"mean": -0.207, "standard_error": 0.069, "cells": 126, "mean_from_the_stack_with_no_layer": 0.056}, "r2SCAN": {"vacuum_step_hafnia_less_silica_eV": -1.879, "slab_gap_eV": 3.717, "highest_filled_state_shares": {"O": 0.96, "Si": 0.03, "Hf": 0.01, "Y": 0.0, "Ta": 0.0}, "lowest_empty_state_shares": {"O": 0.37, "Si": 0.0, "Hf": 0.08, "Y": 0.04, "Ta": 0.52}, "threshold_shift_V": 0.602, "largest_force_left_eV_per_angstrom": 0.086, "dopants": {"Ta": {"effective_coordination_number": 5.28, "oxygen_bond_angstrom": 1.955, "share_of_its_oxygens_on_Si": 0.11, "share_of_its_oxygens_on_Hf": 0.74}, "Y": {"effective_coordination_number": 5.01, "oxygen_bond_angstrom": 2.239, "share_of_its_oxygens_on_Si": 0.08, "share_of_its_oxygens_on_Hf": 0.67}}, "Si_O_Si_bridges": 44, "oxygens_on_one_Si": 8, "O_O_bonds": 0}, "structure_from_the_learned_potentials": {"cell_angstrom": [10.5, 10.5, 30.0], "elements": "O O O O O O Si O Si Si Si O O O O O Si Si Si O O O O O O Si Si Si O O O Si O O O O Si O O O O Si O O O O Si Si O O Si Si O O Si O O O O O Si Si Si Si O O O Si O O O Si O O Hf O O Hf Hf Hf O O O Hf O O O O Hf O O O Hf O O Hf O O O O Hf O Hf O O Hf O O O O O O Hf Hf Hf O Hf Hf O O O Hf Hf O Hf O O O Hf O Hf O O O O O O O O Hf Hf O O Hf Y O Ta O O O O O Y Ta O O O O O O O O O Ta Ta Ta O O Ta O", "tags": "01000110010010111010110110011101111010000110111101110000110000011010101022221112112112212212212122211122122221112211111112221112121121212122221111111111111111111111111111", "positions_angstrom": [[2.609, 7.785, 8.39], [7.222, 4.736, 11.547], [5.663, 5.964, 8.607], [4.306, 8.141, 6.442], [8.296, 1.01, 6.278], [7.513, 7.285, 12.042], [8.872, 2.164, 11.056], [8.242, 5.737, 7.602], [5.286, 4.387, 8.541], [0.784, 5.855, 11.264], [10.488, 8.053, 6.556], [6.395, 3.799, 7.531], [3.982, 5.176, 13.524], [2.153, 3.563, 5.822], [5.321, 3.735, 10.002], [1.161, 9.727, 9.691], [2.796, 6.251, 13.684], [8.825, 5.439, 6.115], [1.263, 8.166, 9.223], [3.838, 4.085, 7.879], [5.174, 0.591, 10.781], [3.435, 7.73, 13.466], [0.274, 1.742, 6.112], [7.261, 2.23, 10.925], [5.836, 9.018, 12.266], [6.728, 1.001, 6.608], [0.624, 3.317, 6.356], [5.25, 0.08, 12.364], [7.956, 6.696, 9.786], [9.645, 0.755, 10.795], [6.477, 1.127, 8.236], [5.936, 0.047, 9.423], [3.273, 2.885, 14.632], [7.11, 9.522, 10.04], [5.237, 3.148, 12.541], [6.797, 8.0, 7.626], [0.558, 3.388, 9.486], [1.538, 8.068, 6.038], [9.853, 0.628, 8.306], [2.889, 5.972, 6.366], [6.051, 10.086, 6.185], [3.646, 9.173, 14.17], [1.225, 1.905, 9.691], [4.785, 4.361, 5.462], [6.284, 0.638, 13.463], [1.23, 4.586, 10.337], [4.559, 3.718, 13.943], [0.272, 0.574, 9.632], [9.567, 6.902, 5.818], [9.518, 3.253, 10.034], [7.295, 8.823, 11.522], [8.131, 6.035, 11.256], [9.976, 4.324, 5.786], [4.895, 9.647, 8.506], [7.15, 6.618, 8.419], [6.222, 2.207, 5.625], [2.427, 9.451, 15.175], [1.126, 7.245, 10.519], [7.487, 4.775, 5.352], [0.604, 3.731, 7.91], [3.409, 4.463, 6.345], [5.507, 8.925, 7.188], [6.265, 3.812, 5.911], [6.235, 3.458, 11.306], [3.774, 10.334, 13.022], [0.049, 7.833, 8.207], [9.149, 2.511, 12.613], [2.859, 7.511, 6.806], [9.689, 5.762, 11.571], [9.984, 9.557, 6.207], [8.33, 9.571, 12.494], [9.77, 0.587, 6.699], [8.868, 3.707, 22.633], [1.875, 8.958, 22.64], [7.118, 10.371, 23.119], [3.618, 1.312, 24.648], [0.03, 2.297, 20.804], [3.418, 1.03, 19.158], [1.746, 3.62, 20.53], [5.37, 2.458, 24.221], [8.399, 7.631, 18.715], [2.117, 6.204, 15.143], [3.624, 9.003, 24.599], [7.352, 9.44, 14.238], [7.064, 4.903, 20.971], [1.871, 6.236, 22.831], [7.121, 6.562, 24.643], [2.273, 7.495, 17.915], [7.12, 5.121, 23.117], [1.871, 3.708, 22.636], [1.073, 0.822, 16.9], [5.373, 3.705, 22.634], [3.619, 10.37, 23.122], [8.934, 2.283, 18.724], [8.87, 8.956, 22.637], [1.704, 9.318, 17.005], [0.121, 6.562, 24.645], [5.368, 0.984, 22.833], [7.12, 1.313, 24.643], [10.284, 8.696, 16.841], [0.064, 0.949, 19.322], [0.106, 10.154, 21.003], [8.869, 2.459, 24.218], [3.621, 3.753, 24.593], [0.111, 4.762, 21.08], [1.872, 7.707, 24.223], [1.87, 0.985, 22.832], [0.119, 1.313, 24.646], [3.622, 6.56, 24.644], [1.726, 2.161, 19.078], [3.75, 10.118, 20.782], [0.113, 7.651, 20.426], [0.12, 10.372, 23.121], [3.62, 5.121, 23.117], [8.906, 8.71, 20.463], [7.175, 8.918, 16.588], [5.403, 3.358, 20.597], [5.376, 8.674, 20.486], [7.141, 7.519, 20.752], [3.452, 2.115, 17.189], [5.542, 4.652, 18.979], [5.371, 7.708, 24.219], [1.87, 2.458, 24.221], [0.119, 9.004, 24.596], [7.223, 0.901, 19.282], [3.553, 2.428, 20.722], [8.746, 4.936, 19.167], [8.87, 0.982, 22.831], [1.748, 8.656, 20.545], [5.368, 8.956, 22.634], [8.928, 3.56, 20.592], [5.348, 1.921, 19.073], [5.371, 6.233, 22.828], [8.741, 3.007, 15.448], [7.118, 9.004, 24.593], [1.974, 5.107, 19.104], [7.12, 3.755, 24.595], [5.944, 9.755, 18.852], [0.117, 3.755, 24.592], [0.12, 5.123, 23.118], [8.871, 7.708, 24.222], [8.871, 6.235, 22.831], [5.418, 7.128, 18.964], [1.702, 5.788, 16.98], [9.157, 4.2, 17.16], [1.667, 10.036, 19.041], [9.413, 1.782, 14.313], [3.47, 7.527, 20.398], [8.718, 0.181, 14.921], [3.763, 10.029, 17.553], [7.083, 10.132, 20.975], [1.024, 3.749, 16.639], [5.163, 3.417, 17.05], [1.952, 2.275, 15.974], [3.729, 5.235, 17.335], [1.634, 5.875, 12.617], [10.155, 6.08, 16.776], [7.51, 5.882, 17.228], [6.369, 1.078, 16.95], [0.755, 1.811, 14.47], [5.675, 3.796, 15.082], [8.402, 7.709, 14.85], [3.792, 4.923, 20.872], [3.803, 5.932, 19.173], [7.203, 6.146, 19.245], [5.601, 9.923, 16.921], [8.903, 10.224, 19.066], [5.075, 9.252, 15.08], [8.787, 7.547, 16.657], [7.215, 2.324, 20.732]]}, "structure_after_r2SCAN": {"cell_angstrom": [10.5, 10.5, 30.0], "elements": "O O O O O O Si O Si Si Si O O O O O Si Si Si O O O O O O Si Si Si O O O Si O O O O Si O O O O Si O O O O Si Si O O Si Si O O Si O O O O O Si Si Si Si O O O Si O O O Si O O Hf O O Hf Hf Hf O O O Hf O O O O Hf O O O Hf O O Hf O O O O Hf O Hf O O Hf O O O O O O Hf Hf Hf O Hf Hf O O O Hf Hf O Hf O O O Hf O Hf O O O O O O O O Hf Hf O O Hf Y O Ta O O O O O Y Ta O O O O O O O O O Ta Ta Ta O O Ta O", "tags": "01000110010010111010110110011101111010000110111101110000110000011010101022221112112112212212212122211122122221112211111112221112121121212122221111111111111111111111111111", "positions_angstrom": [[2.609, 7.785, 8.39], [7.208, 4.891, 11.566], [5.663, 5.964, 8.607], [4.306, 8.141, 6.442], [8.296, 1.01, 6.278], [7.509, 7.444, 12.029], [8.861, 2.308, 11.038], [8.242, 5.737, 7.602], [5.286, 4.387, 8.541], [0.769, 5.966, 11.295], [10.488, 8.053, 6.556], [6.395, 3.799, 7.531], [4.046, 5.61, 13.405], [2.153, 3.563, 5.822], [5.322, 3.776, 10.014], [1.138, 9.783, 9.682], [2.811, 6.614, 13.649], [8.825, 5.439, 6.115], [1.261, 8.22, 9.206], [3.838, 4.085, 7.879], [5.148, 0.709, 10.713], [3.386, 8.131, 13.511], [0.274, 1.742, 6.112], [7.248, 2.363, 11.0], [5.833, 9.254, 12.354], [6.728, 1.001, 6.608], [0.624, 3.317, 6.356], [5.24, 0.317, 12.314], [7.971, 6.745, 9.772], [9.602, 0.878, 10.799], [6.477, 1.127, 8.236], [5.917, 0.076, 9.406], [3.298, 3.414, 14.644], [7.076, 9.588, 10.081], [5.215, 3.428, 12.577], [6.797, 8.0, 7.626], [0.535, 3.46, 9.494], [1.538, 8.068, 6.038], [9.853, 0.628, 8.306], [2.889, 5.972, 6.366], [6.051, 10.086, 6.185], [3.65, 9.575, 14.208], [1.19, 1.975, 9.735], [4.785, 4.361, 5.462], [6.282, 0.991, 13.34], [1.175, 4.655, 10.394], [4.596, 4.168, 13.911], [0.244, 0.637, 9.65], [9.567, 6.902, 5.818], [9.464, 3.346, 9.944], [7.273, 8.984, 11.597], [8.128, 6.177, 11.27], [9.976, 4.324, 5.786], [4.895, 9.647, 8.506], [7.15, 6.618, 8.419], [6.222, 2.207, 5.625], [2.436, 9.929, 15.197], [1.112, 7.324, 10.51], [7.487, 4.775, 5.352], [0.604, 3.731, 7.91], [3.409, 4.463, 6.345], [5.507, 8.925, 7.188], [6.265, 3.812, 5.911], [6.234, 3.614, 11.335], [3.776, 10.671, 13.002], [0.049, 7.833, 8.207], [9.239, 2.824, 12.533], [2.859, 7.511, 6.806], [9.678, 5.892, 11.63], [9.984, 9.557, 6.207], [8.324, 9.775, 12.515], [9.77, 0.587, 6.699], [8.954, 4.507, 22.633], [1.961, 9.758, 22.64], [7.204, 11.172, 23.118], [3.704, 2.112, 24.647], [0.092, 3.054, 20.772], [3.502, 1.767, 19.156], [1.812, 4.355, 20.533], [5.456, 3.259, 24.221], [8.495, 8.336, 18.744], [2.18, 6.534, 15.128], [3.71, 9.803, 24.598], [7.394, 9.968, 14.245], [7.147, 5.688, 20.97], [1.958, 7.036, 22.83], [7.207, 7.362, 24.642], [2.384, 8.143, 17.86], [7.206, 5.921, 23.117], [1.957, 4.508, 22.636], [1.127, 1.482, 16.955], [5.459, 4.505, 22.634], [3.706, 11.171, 23.122], [8.979, 3.002, 18.703], [8.956, 9.756, 22.636], [1.776, 9.962, 17.041], [0.208, 7.362, 24.645], [5.455, 1.784, 22.833], [7.207, 2.113, 24.643], [10.357, 9.371, 16.861], [0.139, 1.677, 19.294], [0.191, 10.93, 21.005], [8.955, 3.259, 24.218], [3.708, 4.554, 24.592], [0.192, 5.526, 21.076], [1.958, 8.507, 24.222], [1.957, 1.786, 22.832], [0.206, 2.114, 24.645], [3.708, 7.36, 24.643], [1.814, 2.862, 19.115], [3.837, 10.885, 20.802], [0.19, 8.417, 20.458], [0.206, 11.173, 23.121], [3.707, 5.921, 23.117], [8.98, 9.458, 20.474], [7.262, 9.592, 16.605], [5.483, 4.121, 20.595], [5.45, 9.422, 20.487], [7.207, 8.287, 20.765], [3.492, 2.84, 17.235], [5.628, 5.398, 18.975], [5.457, 8.508, 24.218], [1.956, 3.259, 24.22], [0.206, 9.804, 24.596], [7.297, 1.644, 19.305], [3.65, 3.199, 20.708], [8.816, 5.646, 19.144], [8.956, 1.783, 22.83], [1.822, 9.421, 20.586], [5.455, 9.756, 22.634], [9.011, 4.314, 20.59], [5.447, 2.671, 19.056], [5.457, 7.033, 22.828], [8.741, 3.688, 15.391], [7.204, 9.805, 24.593], [2.063, 5.792, 19.096], [7.206, 4.556, 24.595], [6.014, 10.493, 18.854], [0.204, 4.555, 24.592], [0.206, 5.923, 23.118], [8.957, 8.508, 24.222], [8.957, 7.035, 22.831], [5.501, 7.874, 18.961], [1.749, 6.406, 16.995], [9.17, 4.876, 17.115], [1.75, 10.737, 19.054], [9.447, 2.398, 14.33], [3.533, 8.3, 20.358], [8.744, 0.782, 14.852], [3.814, 10.73, 17.548], [7.155, 10.904, 20.979], [1.039, 4.384, 16.707], [5.224, 4.105, 17.037], [1.98, 2.929, 16.015], [3.815, 5.921, 17.344], [1.633, 6.111, 12.644], [10.222, 6.747, 16.81], [7.559, 6.593, 17.248], [6.314, 1.74, 16.826], [0.781, 2.441, 14.532], [5.706, 4.344, 15.044], [8.448, 8.266, 14.894], [3.893, 5.717, 20.87], [3.885, 6.677, 19.145], [7.279, 6.876, 19.256], [5.641, 10.562, 16.911], [8.972, 10.951, 19.074], [5.067, 9.726, 15.127], [8.857, 8.224, 16.69], [7.291, 3.091, 20.739]]}, "run_times": ["melt and quench of 2 cells with the learned potential PET-MAD, 64 runs (170 atoms): 2,291 to 6,774 s each on 4 vCPUs (AMD EPYC, Intel Xeon).", "r²SCAN relaxation, 128 runs (170 atoms): 118 to 1,296 s each on 16 vCPUs (AMD EPYC, Intel Xeon).", "HSE06 single point, 4 runs (170 atoms): 442 to 1,157 s each on 16 vCPUs (AMD EPYC)."]}